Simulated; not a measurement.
{"formula": "SnTe2", "space_group": "Pbca", "property": "phonon spectrum", "method": {"name": "harmonic phonons by finite displacements in r²SCAN+rVV10", "program": "Our DFT code for the forces and phonopy 4.13 for the interpolation, with our own scripts for the force constants and sums", "known_error": "In our tests of r²SCAN, 11 of 136 crystals with a measured structure had an imaginary mode, and in 7 crystals whose lowest mode was at 20i to 73i cm⁻¹, VASP's lay within 9 cm⁻¹ of it."}, "notes": ["The force constants are from frozen waves at 8 distinct wavevectors, on a superlattice that is at least 15 Å across. The softest waves were calculated again with more k-points.", "The electrons are smeared by 0.15 eV, which weakens any anomaly that comes from the Fermi surface.", "The zone's boundary is listed only where a wave doubles the cell.", "In a metal an imaginary mode can depend on the functional: in our test on a compound without moments, one of about 70i cm⁻¹ in r²SCAN was a real 75 in PBEsol.", "The k-points can move a metal's low modes far: in our tests a denser mesh raised one by half in one metal, and made a large imaginary one real in another.", "The dispersion's lines are in the reciprocal axes of the conventional cell, and run from Γ up to the wave that doubles the primitive cell. A point with * is interpolated, which is least sure for the lowest branches, and can make a real mode imaginary.", "A negative frequency is an imaginary one.", "Wavevectors q are in the reciprocal axes of the conventional cell.", "The values leave out spin–orbit coupling.", "The remaining notes are on the crystal's structure and ground state.", "The crystal's structure is within 0.1 Å of space group Pa-3."], "caution": "Some of these results are doubtful; see the notes after them.", "structure": {"cell": {"a": 7.51, "b": 7.566, "c": 7.558}, "sites": [["Sn", "4a", 0, 0, 0], ["Te", "8c", 0.1047, 0.1069, 0.3932]], "relaxed_in": "r²SCAN+rVV10", "starting_structure": "a calculated one from the Open Quantum Materials Database"}, "values": {"has_imaginary_modes": true, "most_imaginary_frequency_cm-1": -13, "most_imaginary_at": "q = (1/2, 1/2, 1/2)", "highest_frequency_cm-1": 166, "optical_frequencies_at_gamma_cm-1": [16, 18, 23, 23, 25, 28, 28, 30, 34, 58, 60, 61, 68, 69, 83, 84, 86, 86, 86, 86, 87, 87, 91, 91, 92, 96, 102, 102, 102, 156, 156, 157, 166], "frequencies_at_zone_boundary_cm-1": {"q = (1/2, 1/2, 1/2)": [-13, -13, -13, -13, 31, 31, 31, 31, 40, 40, 40, 40, 83, 83, 83, 83, 87, 87, 87, 87, 87, 87, 87, 87, 88, 88, 88, 88, 102, 102, 102, 102, 155, 155, 155, 155], "q = (1/2, 0, 0)": [10, 10, 14, 14, 26, 26, 28, 28, 44, 44, 47, 47, 69, 69, 69, 69, 73, 73, 74, 74, 86, 86, 88, 88, 96, 96, 97, 97, 100, 100, 105, 105, 151, 151, 159, 159], "q = (0, 0, 1/2)": [10, 10, 14, 14, 26, 26, 30, 30, 47, 47, 49, 49, 68, 68, 69, 69, 73, 73, 74, 74, 87, 87, 88, 88, 96, 96, 96, 96, 99, 99, 105, 105, 151, 151, 158, 158], "q = (0, 1/2, 0)": [11, 11, 14, 14, 28, 28, 29, 29, 47, 47, 48, 48, 68, 68, 68, 68, 72, 72, 76, 76, 87, 87, 89, 89, 96, 96, 96, 96, 100, 100, 105, 105, 151, 151, 158, 158], "q = (0, 1/2, 1/2)": [14, 14, 14, 14, 28, 28, 28, 28, 54, 54, 54, 54, 68, 68, 68, 68, 83, 83, 83, 83, 88, 88, 88, 88, 94, 94, 94, 94, 106, 106, 106, 106, 157, 157, 157, 157], "q = (1/2, 1/2, 0)": [14, 14, 14, 14, 27, 27, 27, 27, 55, 55, 55, 55, 66, 66, 66, 66, 82, 82, 82, 82, 88, 88, 88, 88, 94, 94, 94, 94, 104, 104, 104, 104, 155, 155, 155, 155], "q = (1/2, 0, 1/2)": [15, 15, 15, 15, 27, 27, 27, 27, 54, 54, 54, 54, 65, 65, 65, 65, 82, 82, 82, 82, 88, 88, 88, 88, 94, 94, 94, 94, 105, 105, 105, 105, 155, 155, 155, 155]}, "dispersion_cm-1": {"(ζ, 0, 0)": {"ζ = 0": [0, 0, 0, 16, 18, 23, 23, 25, 28, 28, 30, 34, 58, 60, 61, 68, 69, 83, 84, 85, 86, 86, 86, 87, 87, 91, 91, 92, 96, 102, 102, 102, 156, 156, 157, 166], "ζ = 1/4*": [7, 8, 14, 17, 25, 25, 28, 30, 31, 35, 36, 37, 64, 64, 66, 69, 76, 77, 80, 81, 85, 85, 86, 87, 88, 91, 91, 95, 99, 104, 106, 106, 154, 154, 156, 163], "ζ = 1/2": [10, 10, 14, 14, 26, 26, 28, 28, 44, 44, 47, 47, 69, 69, 69, 69, 73, 73, 74, 74, 86, 86, 88, 88, 96, 96, 97, 97, 100, 100, 105, 105, 151, 151, 159, 159]}, "(0, ζ, 0)": {"ζ = 0": [0, 0, 0, 16, 18, 23, 23, 25, 28, 28, 30, 34, 58, 60, 61, 68, 69, 83, 84, 85, 86, 86, 86, 87, 87, 91, 91, 92, 96, 102, 102, 102, 156, 156, 157, 166], "ζ = 1/4*": [7, 8, 16, 18, 25, 27, 29, 31, 32, 35, 36, 38, 62, 66, 66, 68, 76, 77, 81, 81, 85, 86, 86, 88, 88, 91, 92, 94, 99, 103, 105, 106, 153, 154, 156, 163], "ζ = 1/2": [11, 11, 14, 14, 28, 28, 29, 29, 47, 47, 48, 48, 68, 68, 68, 68, 72, 72, 76, 76, 87, 87, 89, 89, 96, 96, 96, 96, 100, 100, 105, 105, 151, 151, 158, 158]}, "(0, 0, ζ)": {"ζ = 0": [0, 0, 0, 16, 18, 23, 23, 25, 28, 28, 30, 34, 58, 60, 61, 68, 69, 83, 84, 85, 86, 86, 86, 87, 87, 91, 91, 92, 96, 102, 102, 102, 156, 156, 157, 166], "ζ = 1/4*": [7, 8, 14, 17, 25, 27, 28, 30, 34, 36, 36, 38, 63, 64, 67, 70, 76, 77, 80, 81, 85, 85, 86, 87, 89, 91, 91, 94, 99, 103, 105, 106, 154, 154, 156, 163], "ζ = 1/2": [10, 10, 14, 14, 26, 26, 30, 30, 47, 47, 49, 49, 68, 68, 69, 69, 73, 73, 74, 74, 87, 87, 88, 88, 96, 96, 96, 96, 99, 99, 105, 105, 151, 151, 158, 158]}}, "density_of_states": {"bin_width_cm-1": 10, "percent_of_modes": [3, 7, 11, 4, 6, 3, 7, 9, 17, 12, 10, 0, 0, 0, 0, 10, 1], "percent_imaginary": 0.9}, "mean_frequency_cm-1": null, "zero_point_energy_meV_per_atom": null, "vibrational_entropy_J_per_K_mol_atoms": null, "isochoric_heat_capacity_J_per_K_mol_atoms": null}, "ground_state": {"method": "r²SCAN+rVV10", "program": "our DFT code", "energy_above_hull_meV_per_atom": 91, "magnetic_order": "none"}, "notes_on_the_results": {"notes": ["There are imaginary modes at 1 of the 8 wavevectors that were calculated. The lowest calculated mode is 13i cm⁻¹ at q = (1/2, 1/2, 1/2). It has 64% of its kinetic energy on Te and 36% on Sn. So the crystal, as calculated, would probably distort at 0 K, unless zero-point motion prevents it. Heat can make such a structure stable, which harmonic phonons can't show.", "The sums over the modes don't count as values, since they need every mode to be real. With every imaginary mode, which is 0.9% of all, taken as a real one of the same size, the sums over the zone give a mean frequency of 75 cm⁻¹, a zero-point energy of 13.9 meV per atom, and at 298 K an entropy of 56.0 and a heat capacity of 24.6 J/(K·mol of atoms). The lowest gap in the spectrum runs from 107 to 151 cm⁻¹.", "It's calculated as a metal, without LO–TO splitting, so if the real crystal has a gap, the top of each band of modes may be too low.", "The remaining notes are on the crystal's structure and ground state.", "Another structure of this formula, one built by analogy with a form of SnS₂, in space group P6_3mc, lies 48 meV per atom below the crystal.", "Spin–orbit coupling takes the ground state's density of states at the Fermi level from 0.17 to 0.23 per eV per atom."]}, "run_times": {"this_property": ["Our DFT code, r²SCAN+rVV10 single point, 81 runs: from 16 s (12 atoms, 128 k-points) to 2.0 min (24 atoms, 192 k-points) on 16 vCPUs (AMD EPYC), summing to 90 min.", "phonopy, phonon spectrum and thermal properties from given force constants (12 atoms): 2 s on 4 vCPUs (AMD EPYC).", "phonopy, phonon density of states from given force constants (12 atoms): 2 s on 4 vCPUs (AMD EPYC).", "phonopy, phonon dispersion from given force constants (12 atoms): 2 s on 4 vCPUs (AMD EPYC).", "Together these used 24 vCPU-hours."]}}